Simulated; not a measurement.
{"material": "amorphous C₆₅H₂₁Si₁₄ at 1.864 g/cm³", "family": "covalent amorphous films", "design": {"base": "C", "second": "H", "second_percent": 21, "third": "Si", "third_percent": 14, "fourth": null, "fourth_percent": 0, "packing": 69}, "nominal_atomic_percent": {"C": 65.0, "H": 21.0, "Si": 14.0}, "method": "One cell of this glass, which learned potentials quenched from the melt and DFT then relaxed. One cell's values scatter about the glass's. Springs hindered gas molecules from forming while it was hot, and where there is Si they also hinder any O from bonding to C or H. The density is an input. So fast a quench leaves far more dangling bonds than a real film has, and the composition may really crystallise or unmix. VASP then calculated the cells in r²SCAN+rVV10 at one k-point, without spin. A cell counts as relaxed if no force is over 0.15 eV/Å. A learned potential proposes how the ions follow a strain or a field, and directions in which it slides are pinned. That can leave one cell's modulus a fifth too high. The moduli are Voigt's averages, an upper bound. Neighbours are counted within 0.4 Å of the sum of their covalent radii but not across four-membered rings, and their means are over the atoms other than hydrogen. The mean bond length averages each kind of bond's median, and leaves out bonds to hydrogen. The formation energy is from the elements' crystals and molecules, whose runs had their own cutoff and k-meshes, with no correction. The electrons' responses are plain r²SCAN's. The spectrum is of independent electrons on a finer mesh, with the empty bands raised by HSE06's shift. The index is at 633 nm, from ε∞ in a finite field, with that spectrum's dispersion. A defect's absorption can pull a cell's index below √ε∞.", "check_against_measurements": {"summary": "Against measurements on deposited films, at their measured densities, this method's mean error, and its root-mean-square error in a change, were: Young's modulus 15% high and 31% (9 cases, and 4 with no value); index 31% high and 76% (10 cases, and 7 with no value); dielectric constant κ 4% low and 23% (13 cases, and 1 with no value). Over amorphous materials of all sorts, they were 1% high and 2% for 50 bond lengths, and 1% high and 13% for 53 coordination numbers. The index did no better than predicting no change. No formation energy or thermal conductivity was compared.", "properties": {"Young's modulus": {"bar": "missed, with an error in a change of 31%, against a bar of 22% and 143% for predicting no change", "least_change_taken_as_resolved": "37%"}, "dielectric constant κ": {"bar": "missed, with an error in a change of 23%, against a bar of 15% and 40% for predicting no change", "least_change_taken_as_resolved": "27%"}, "mean bond length": {"bar": "missed, with an error in a change of 2.7% among films, against a bar of 2% and 22% for predicting no change", "least_change_taken_as_resolved": "4%"}, "mean coordination number": {"bar": "missed, with an error in a change of 13% (15% among films), against a bar of 10% and 69% for predicting no change", "least_change_taken_as_resolved": "17%"}}, "failed": {"refractive index": "an error in a change of 76%, against a bar of 3.5% and 18% for predicting no change"}}, "atoms_in_the_cell": {"C": 74, "H": 24, "Si": 16}, "density_g_per_cm3": 1.864, "youngs_modulus_gpa": 103.942, "mean_coordination": 3.289, "mean_bond_length_angstrom": 1.623, "formation_energy_ev_per_atom": 0.32, "pressure_gpa": 0.894, "bulk_modulus_gpa": 70.892, "shear_modulus_gpa": 41.391, "hse06_gap_between_levels_at_gamma_ev": 0.434, "failures": ["It gave no response to a field. Its gap in r²SCAN is under 0.25 eV, which is too narrow for a finite field."], "structure_from_the_learned_potential": {"cubic_cell_side_angstrom": 10.667, "positions_angstrom": {"C": [[0.906, 10.32, 0.981], [4.211, 0.015, 5.225], [8.887, 7.76, 4.892], [9.151, 5.545, 9.295], [0.983, 1.152, 4.153], [1.701, 6.459, 1.739], [3.489, 0.417, 0.531], [9.585, 2.14, 3.512], [5.636, 3.807, 6.921], [9.851, 0.011, 8.725], [9.794, 10.324, 3.496], [10.652, 3.281, 3.9], [8.749, 2.439, 2.237], [9.949, 5.496, 4.577], [0.372, 2.352, 9.863], [3.974, 1.976, 6.678], [7.682, 4.279, 0.909], [8.241, 6.275, 10.176], [5.447, 6.487, 7.841], [8.88, 3.355, 5.453], [8.756, 8.783, 5.875], [4.312, 3.311, 7.08], [1.135, 10.306, 7.339], [8.156, 5.752, 0.968], [6.128, 9.397, 7.625], [3.919, 7.673, 10.048], [6.725, 3.035, 6.396], [8.431, 10.09, 2.966], [10.365, 0.867, 3.594], [0.5, 0.355, 8.384], [2.791, 1.42, 7.196], [9.735, 5.822, 7.991], [7.719, 5.173, 6.831], [2.36, 10.416, 1.19], [9.716, 9.137, 6.857], [0.112, 3.691, 9.449], [7.563, 3.416, 2.187], [3.702, 1.626, 10.633], [10.433, 1.844, 0.345], [1.122, 2.451, 4.447], [8.827, 6.22, 6.839], [0.338, 5.344, 7.728], [6.295, 8.697, 4.504], [2.25, 5.18, 1.492], [0.162, 5.598, 3.385], [1.235, 8.487, 5.746], [0.595, 4.307, 2.998], [9.864, 4.124, 4.842], [0.921, 4.305, 8.479], [1.652, 4.092, 2.132], [7.872, 3.826, 6.297], [9.6, 4.324, 9.882], [2.372, 0.121, 6.837], [2.503, 8.859, 5.38], [4.739, 1.192, 5.76], [3.057, 10.089, 5.812], [3.325, 4.168, 7.647], [9.32, 6.505, 5.362], [7.337, 7.34, 10.091], [7.297, 1.935, 2.062], [8.783, 2.073, 4.818], [3.239, 6.562, 9.789], [0.473, 9.244, 6.665], [1.998, 2.195, 8.072], [10.511, 0.457, 0.765], [2.797, 9.502, 2.119], [9.174, 9.774, 7.994], [4.217, 9.193, 2.32], [0.707, 6.679, 2.688], [2.114, 3.607, 8.084], [4.797, 8.614, 10.079], [9.432, 2.635, 0.939], [1.022, 1.571, 8.85], [8.879, 3.696, 0.248]], "H": [[1.701, 0.38, 4.355], [0.611, 9.303, 1.24], [2.002, 3.08, 1.965], [5.812, 7.761, 4.84], [0.807, 5.609, 6.789], [10.398, 9.462, 3.76], [1.985, 2.92, 4.898], [8.143, 9.607, 8.24], [5.071, 9.403, 7.335], [9.132, 5.765, 1.466], [9.08, 8.885, 0.561], [2.906, 2.368, 10.549], [7.214, 3.898, 3.095], [3.058, 8.237, 4.686], [9.313, 0.613, 9.434], [5.67, 6.736, 1.714], [0.362, 7.687, 2.877], [0.792, 7.601, 5.315], [4.362, 8.115, 2.447], [8.328, 7.147, 7.124], [2.079, 7.305, 1.183], [2.065, 8.949, 2.69], [6.249, 10.324, 8.195], [8.98, 1.186, 5.422]], "Si": [[5.151, 9.939, 3.779], [7.066, 9.596, 5.993], [3.626, 5.11, 0.21], [6.597, 1.392, 5.569], [5.949, 5.691, 6.095], [5.371, 2.077, 9.952], [3.848, 5.805, 8.284], [5.944, 4.213, 10.525], [7.79, 8.362, 3.421], [6.099, 7.96, 8.83], [6.452, 4.949, 8.27], [7.0, 0.689, 3.371], [7.047, 7.201, 1.352], [6.837, 0.767, 0.572], [8.839, 10.25, 1.068], [4.954, 9.945, 0.748]]}}, "structure_relaxed_by_dft": {"cubic_cell_side_angstrom": 10.667, "positions_angstrom": {"C": [[0.857, 10.295, 0.994], [4.157, 0.016, 5.193], [8.855, 7.742, 4.863], [9.102, 5.501, 9.248], [0.958, 1.139, 4.159], [1.763, 6.416, 1.726], [3.433, 0.431, 0.548], [9.56, 2.103, 3.476], [5.644, 3.759, 6.949], [9.803, 0.008, 8.698], [9.767, 10.285, 3.517], [10.618, 3.258, 3.828], [8.698, 2.406, 2.21], [9.941, 5.482, 4.525], [0.327, 2.313, 9.847], [3.961, 1.937, 6.698], [7.611, 4.232, 0.86], [8.205, 6.233, 10.137], [5.447, 6.496, 7.8], [8.87, 3.339, 5.423], [8.688, 8.751, 5.873], [4.34, 3.248, 7.168], [1.098, 10.274, 7.316], [8.107, 5.693, 0.931], [6.073, 9.4, 7.616], [3.939, 7.692, 10.022], [6.725, 3.019, 6.386], [8.404, 10.068, 2.953], [10.355, 0.822, 3.576], [0.456, 0.337, 8.353], [2.772, 1.383, 7.207], [9.718, 5.778, 7.954], [7.701, 5.175, 6.761], [2.312, 10.394, 1.184], [9.671, 9.123, 6.824], [0.068, 3.642, 9.42], [7.503, 3.384, 2.156], [3.68, 1.621, 10.608], [10.396, 1.813, 0.334], [1.08, 2.45, 4.424], [8.822, 6.206, 6.808], [0.328, 5.306, 7.711], [6.243, 8.693, 4.494], [2.29, 5.127, 1.445], [0.187, 5.573, 3.351], [1.215, 8.441, 5.734], [0.582, 4.273, 2.929], [9.816, 4.115, 4.756], [0.908, 4.272, 8.475], [1.654, 4.047, 2.071], [7.876, 3.82, 6.274], [9.548, 4.275, 9.837], [2.345, 0.085, 6.833], [2.472, 8.837, 5.348], [4.707, 1.177, 5.754], [3.022, 10.072, 5.785], [3.372, 4.125, 7.779], [9.31, 6.499, 5.327], [7.306, 7.308, 10.087], [7.246, 1.9, 2.034], [8.78, 2.048, 4.802], [3.332, 6.535, 9.815], [0.435, 9.209, 6.642], [1.985, 2.162, 8.086], [10.464, 0.425, 0.755], [2.758, 9.462, 2.094], [9.123, 9.787, 7.951], [4.185, 9.194, 2.321], [0.767, 6.649, 2.672], [2.122, 3.576, 8.126], [4.798, 8.652, 10.076], [9.389, 2.611, 0.912], [0.987, 1.536, 8.833], [8.824, 3.646, 0.199]], "H": [[1.685, 0.382, 4.393], [0.561, 9.276, 1.26], [1.991, 3.025, 1.916], [5.709, 7.772, 4.783], [0.82, 5.595, 6.785], [10.352, 9.416, 3.811], [1.923, 2.939, 4.899], [8.084, 9.643, 8.182], [5.008, 9.369, 7.336], [9.085, 5.687, 1.434], [9.022, 8.844, 0.529], [2.89, 2.373, 10.499], [7.154, 3.881, 3.062], [3.033, 8.214, 4.655], [9.26, 0.6, 9.416], [5.616, 6.699, 1.674], [0.452, 7.666, 2.883], [0.806, 7.526, 5.329], [4.346, 8.118, 2.466], [8.322, 7.129, 7.119], [2.16, 7.276, 1.198], [2.034, 8.878, 2.651], [6.185, 10.348, 8.163], [8.965, 1.159, 5.41]], "Si": [[5.117, 9.956, 3.763], [7.008, 9.578, 5.984], [3.842, 5.236, 0.359], [6.561, 1.368, 5.57], [5.929, 5.677, 6.042], [5.345, 1.946, 9.799], [3.756, 5.893, 8.17], [5.935, 4.07, 10.435], [7.741, 8.345, 3.394], [6.083, 7.956, 8.812], [6.436, 4.973, 8.245], [6.997, 0.686, 3.368], [7.015, 7.148, 1.337], [6.815, 0.738, 0.538], [8.795, 10.213, 1.047], [4.905, 9.964, 0.74]]}}, "run_times": ["melt and quenches on learned NEPs in LAMMPS, and an anneal on PET-MAD-S 1.6, 6 runs (114 to 115 atoms): 6,805 to 7,142 s each on 4 vCPUs (AMD EPYC).", "r²SCAN+rVV10 relaxation in VASP, 5 runs (114 to 115 atoms): 392 to 1,123 s each on 16 vCPUs (AMD EPYC, Intel Xeon).", "r²SCAN response to a field in VASP, with no result, 2 runs: 68 to 2,658 s each on 16 vCPUs (AMD EPYC, Intel Xeon).", "r²SCAN+rVV10 elastic constants in VASP, 5 runs (114 to 115 atoms): 553 to 963 s each on 16 vCPUs (AMD EPYC, Intel Xeon).", "HSE06 levels in VASP, 3 runs (114 to 115 atoms): 107 to 240 s each on 16 vCPUs (AMD EPYC).", "r²SCAN optical spectrum in VASP, 3 runs (114 to 115 atoms): 420 to 958 s each on 16 vCPUs (AMD EPYC).", "r²SCAN response to a field in VASP (114 atoms): 1,147 s on 16 vCPUs (Intel Xeon).", "a step, with no result: 10,694 s on 16 vCPUs (AMD EPYC).", "r²SCAN+rVV10 force constants in VASP (114 atoms): 429 s on 16 vCPUs (Intel Xeon)."]}